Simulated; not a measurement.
{"series": "On amorphous AlOF, HL hands one L to one Al atom, and leaves with one of the surface's halogen atoms", "what_changes": "the ligand L", "about": "These values are gathered from the members' own records, and the series may have further members that aren't given here. A pair of members is compared in the methods that have both. The methods disagree on it if two put it in opposite orders, each by more than any stated margin, and it's otherwise too close to tell if one is within that margin. Signs are counted likewise. A percentage is null where the mean size is within the margin. Agreement between methods doesn't show that they're right.", "quantities": [{"quantity": "the barrier from the lowest earlier minimum on the surface to the saddle, in eV", "methods_and_checks": ["A model of a step in thermal atomic layer etching. Materials and reagents are varied systematically, so this pair needn't be a known or workable etch. A star marks what is bound to the surface. Each gas is the one written molecule, though some would condense or form dimers, as those of Al and Ga do strongly. Plane-wave PAW DFT on slabs in the DFT code, with no zero-point terms. A learned potential proposed the structures, r²SCAN+rVV10 converged them, and any other method is a single point on those. This sort missed our check against the temperatures at which chlorosilanes begin to exchange Cl for F on fluoride powders, which tests only an order. Over 14 cases, the path's highest point over the free reagent in r²SCAN+rVV10 put 16 of 22 like pairs (73%) in the measured order, where the mark was 75% and chance gives 50%. No other reagent or sort of surface was tested. Si(CH₃)₄, which doesn't react, lay above SiCl₄ on 5 of the 5 fluorides that have both values, where the mark was 5 of 6. No single step's measured barrier was found. RPBE has no dispersion term, so can put a state that dispersion binds, as it does a large adsorbed molecule, far too high. The methods' agreement is therefore also counted without it. A search with twice the effort and another seed led DFT to a highest saddle or a product over 0.1 eV lower in 8 of 28 repeated cases (by up to 1.19 eV), and to another sort of outcome in 3. On bare oxides alone, it found a lower one in 4 of 7. "], "members": [{"member": "Br", "note": "F* + HBr → Br* + HF. H goes to a bridging F of the same Al atom. In r²SCAN+rVV10 this path's own products lie 0.2 eV above the saddle. No path was converged up to one of its minima, so a higher saddle may lie there. Its starting surface lies 0.2 eV above its lowest form. Its own record lists a doubt. It counts from the gas bound at another site.", "r²SCAN+rVV10": 0.81, "HSE06-D3(BJ)": 0.79, "rev-vdW-DF2": 0.73, "RPBE": 0.63, "ωB97M-V": 0.77}, {"member": "Cl", "note": "F* + HCl → Cl* + HF. H goes to a bridging F of the same Al atom. In r²SCAN+rVV10 this path's own products lie 0.1 eV above the saddle. No path was converged up to one of its minima, so a higher saddle may lie there. Its path's highest saddle is another motion's."}, {"member": "HCOO", "note": "F* + HCOOH → HCOO* + HF. H goes to a terminal F of the same Al atom. In r²SCAN+rVV10 this path's own products lie 1.1 eV above the saddle. No path was converged up to one of its minima, so a higher saddle may lie there. Other bonds have also changed by the path's end. Its path ends far above the lowest product."}, {"member": "I", "note": "F* + HI → I* + HF. H goes to a bridging F of the same Al atom. In r²SCAN+rVV10 this path's own products lie 0.2 eV above the saddle. No path was converged up to one of its minima, so a higher saddle may lie there. Its starting surface lies 0.2 eV above its lowest form. Its own record lists a doubt. It counts from the gas bound at another site.", "r²SCAN+rVV10": 1.02, "HSE06-D3(BJ)": 1.03, "rev-vdW-DF2": 1.01, "RPBE": 1.04, "ωB97M-V": 0.98}, {"member": "acac", "note": "F* + Hacac → acac* + HF. acac is acetylacetonate. H goes to a terminal F of the same Al atom. A learned potential found a lower route with no saddle. The path starts after a move of one of the surface's F, whose barrier is unknown. No path was converged up to one of its minima, so a higher saddle may lie there. Other bonds have also changed by the path's end. In r²SCAN+rVV10 another proposed path, which wasn't followed, has a saddle 1.0 eV lower. Its path ends far above the lowest product."}, {"member": "hfac", "note": "F* + Hhfac → hfac* + HF. hfac is hexafluoroacetylacetonate. H goes to a terminal F of the same Al atom. No path was found."}], "agreement": {"margin": 0.03, "all methods but RPBE": {"on_each_member's_sign": {"agree": 2, "disagree": 0}, "on_each_pair's_order": {"agree": 1, "disagree": 0}}, "all methods": {"on_each_member's_sign": {"agree": 2, "disagree": 0}, "on_each_pair's_order": {"agree": 1, "disagree": 0}}, "HSE06-D3(BJ) against r²SCAN+rVV10": {"on_each_member's_sign": {"agree": 2, "disagree": 0}, "on_each_pair's_order": {"agree": 1, "disagree": 0}, "mean_difference": -0.005, "mean_absolute_difference_as_percent_of_the_mean_size": 1.6, "mean_absolute_difference_in_changes_between_members_as_percent_of_their_mean_size": 14.3}, "rev-vdW-DF2 against r²SCAN+rVV10": {"on_each_member's_sign": {"agree": 2, "disagree": 0}, "on_each_pair's_order": {"agree": 1, "disagree": 0}, "mean_difference": -0.045, "mean_absolute_difference_as_percent_of_the_mean_size": 4.9, "mean_absolute_difference_in_changes_between_members_as_percent_of_their_mean_size": 33.3}, "ωB97M-V against r²SCAN+rVV10": {"on_each_member's_sign": {"agree": 2, "disagree": 0}, "on_each_pair's_order": {"agree": 1, "disagree": 0}, "mean_difference": -0.04, "mean_absolute_difference_as_percent_of_the_mean_size": 4.4, "mean_absolute_difference_in_changes_between_members_as_percent_of_their_mean_size": 0.0}, "RPBE against r²SCAN+rVV10": {"on_each_member's_sign": {"agree": 2, "disagree": 0}, "on_each_pair's_order": {"agree": 1, "disagree": 0}, "mean_difference": -0.08, "mean_absolute_difference_as_percent_of_the_mean_size": 10.9, "mean_absolute_difference_in_changes_between_members_as_percent_of_their_mean_size": 95.2}}}, {"quantity": "the saddle's energy from the gas, in eV", "methods_and_checks": ["A model of a step in thermal atomic layer etching. Materials and reagents are varied systematically, so this pair needn't be a known or workable etch. A star marks what is bound to the surface. Each gas is the one written molecule, though some would condense or form dimers, as those of Al and Ga do strongly. Plane-wave PAW DFT on slabs in the DFT code, with no zero-point terms. A learned potential proposed the structures, r²SCAN+rVV10 converged them, and any other method is a single point on those. This sort missed our check against the temperatures at which chlorosilanes begin to exchange Cl for F on fluoride powders, which tests only an order. Over 14 cases, the path's highest point over the free reagent in r²SCAN+rVV10 put 16 of 22 like pairs (73%) in the measured order, where the mark was 75% and chance gives 50%. No other reagent or sort of surface was tested. Si(CH₃)₄, which doesn't react, lay above SiCl₄ on 5 of the 5 fluorides that have both values, where the mark was 5 of 6. No single step's measured barrier was found. RPBE has no dispersion term, so can put a state that dispersion binds, as it does a large adsorbed molecule, far too high. The methods' agreement is therefore also counted without it. A search with twice the effort and another seed led DFT to a highest saddle or a product over 0.1 eV lower in 8 of 28 repeated cases (by up to 1.19 eV), and to another sort of outcome in 3. On bare oxides alone, it found a lower one in 4 of 7. "], "members": [{"member": "Br", "note": "F* + HBr → Br* + HF. H goes to a bridging F of the same Al atom. In r²SCAN+rVV10 this path's own products lie 0.2 eV above the saddle. No path was converged up to one of its minima, so a higher saddle may lie there. Its starting surface lies 0.2 eV above its lowest form. Its own record lists a doubt.", "r²SCAN+rVV10": 0.17, "HSE06-D3(BJ)": 0.18, "rev-vdW-DF2": 0.27, "RPBE": 0.82, "ωB97M-V": 0.23}, {"member": "Cl", "note": "F* + HCl → Cl* + HF. H goes to a bridging F of the same Al atom. In r²SCAN+rVV10 this path's own products lie 0.1 eV above the saddle. No path was converged up to one of its minima, so a higher saddle may lie there. Its path's highest saddle is another motion's."}, {"member": "HCOO", "note": "F* + HCOOH → HCOO* + HF. H goes to a terminal F of the same Al atom. In r²SCAN+rVV10 this path's own products lie 1.1 eV above the saddle. No path was converged up to one of its minima, so a higher saddle may lie there. Other bonds have also changed by the path's end. Its path ends far above the lowest product."}, {"member": "I", "note": "F* + HI → I* + HF. H goes to a bridging F of the same Al atom. In r²SCAN+rVV10 this path's own products lie 0.2 eV above the saddle. No path was converged up to one of its minima, so a higher saddle may lie there. Its starting surface lies 0.2 eV above its lowest form. Its own record lists a doubt.", "r²SCAN+rVV10": 0.32, "HSE06-D3(BJ)": 0.26, "rev-vdW-DF2": 0.42, "RPBE": 0.98, "ωB97M-V": 0.37}, {"member": "acac", "note": "F* + Hacac → acac* + HF. acac is acetylacetonate. H goes to a terminal F of the same Al atom. A learned potential found a lower route with no saddle. The path starts after a move of one of the surface's F, whose barrier is unknown. No path was converged up to one of its minima, so a higher saddle may lie there. Other bonds have also changed by the path's end. In r²SCAN+rVV10 another proposed path, which wasn't followed, has a saddle 1.0 eV lower. Its path ends far above the lowest product."}, {"member": "hfac", "note": "F* + Hhfac → hfac* + HF. hfac is hexafluoroacetylacetonate. H goes to a terminal F of the same Al atom. No path was found."}], "agreement": {"margin": 0.03, "all methods but RPBE": {"on_each_member's_sign": {"agree": 2, "disagree": 0}, "on_each_pair's_order": {"agree": 1, "disagree": 0}}, "all methods": {"on_each_member's_sign": {"agree": 2, "disagree": 0}, "on_each_pair's_order": {"agree": 1, "disagree": 0}}, "HSE06-D3(BJ) against r²SCAN+rVV10": {"on_each_member's_sign": {"agree": 2, "disagree": 0}, "on_each_pair's_order": {"agree": 1, "disagree": 0}, "mean_difference": -0.025, "mean_absolute_difference_as_percent_of_the_mean_size": 14.3, "mean_absolute_difference_in_changes_between_members_as_percent_of_their_mean_size": 46.7}, "rev-vdW-DF2 against r²SCAN+rVV10": {"on_each_member's_sign": {"agree": 2, "disagree": 0}, "on_each_pair's_order": {"agree": 1, "disagree": 0}, "mean_difference": 0.1, "mean_absolute_difference_as_percent_of_the_mean_size": 40.8, "mean_absolute_difference_in_changes_between_members_as_percent_of_their_mean_size": 0.0}, "ωB97M-V against r²SCAN+rVV10": {"on_each_member's_sign": {"agree": 2, "disagree": 0}, "on_each_pair's_order": {"agree": 1, "disagree": 0}, "mean_difference": 0.055, "mean_absolute_difference_as_percent_of_the_mean_size": 22.4, "mean_absolute_difference_in_changes_between_members_as_percent_of_their_mean_size": 6.7}, "RPBE against r²SCAN+rVV10": {"on_each_member's_sign": {"agree": 2, "disagree": 0}, "on_each_pair's_order": {"agree": 1, "disagree": 0}, "mean_difference": 0.655, "mean_absolute_difference_as_percent_of_the_mean_size": 267.3, "mean_absolute_difference_in_changes_between_members_as_percent_of_their_mean_size": 6.7}}}, {"quantity": "the adsorption energy, in eV", "methods_and_checks": ["A model of a step in thermal atomic layer etching. Materials and reagents are varied systematically, so this pair needn't be a known or workable etch. A star marks what is bound to the surface. Each gas is the one written molecule, though some would condense or form dimers, as those of Al and Ga do strongly. Plane-wave PAW DFT on slabs in the DFT code, with no zero-point terms. A learned potential proposed the structures, r²SCAN+rVV10 converged them, and any other method is a single point on those. This sort missed our check against the temperatures at which chlorosilanes begin to exchange Cl for F on fluoride powders, which tests only an order. Over 14 cases, the path's highest point over the free reagent in r²SCAN+rVV10 put 16 of 22 like pairs (73%) in the measured order, where the mark was 75% and chance gives 50%. No other reagent or sort of surface was tested. Si(CH₃)₄, which doesn't react, lay above SiCl₄ on 5 of the 5 fluorides that have both values, where the mark was 5 of 6. No single step's measured barrier was found. RPBE has no dispersion term, so can put a state that dispersion binds, as it does a large adsorbed molecule, far too high. The methods' agreement is therefore also counted without it. A search with twice the effort and another seed led DFT to a highest saddle or a product over 0.1 eV lower in 8 of 28 repeated cases (by up to 1.19 eV), and to another sort of outcome in 3. On bare oxides alone, it found a lower one in 4 of 7. "], "members": [{"member": "Br", "note": "F* + HBr → Br* + HF. Its starting surface lies 0.2 eV above its lowest form. Its own record lists a doubt.", "r²SCAN+rVV10": -0.64, "HSE06-D3(BJ)": -0.61, "rev-vdW-DF2": -0.45, "RPBE": 0.19, "ωB97M-V": -0.54}, {"member": "Cl", "note": "F* + HCl → Cl* + HF. Its starting surface lies 0.2 eV above its lowest form. Its own record lists a doubt.", "r²SCAN+rVV10": -0.7, "HSE06-D3(BJ)": -0.64, "rev-vdW-DF2": -0.5, "RPBE": 0.13, "ωB97M-V": -0.59}, {"member": "HCOO", "note": "F* + HCOOH → HCOO* + HF. Its starting surface lies 0.2 eV above its lowest form. Its own record lists a doubt.", "r²SCAN+rVV10": -1.99, "HSE06-D3(BJ)": -1.87, "rev-vdW-DF2": -1.86, "RPBE": -1.37, "ωB97M-V": -1.93}, {"member": "I", "note": "F* + HI → I* + HF. Its starting surface lies 0.2 eV above its lowest form. Its own record lists a doubt.", "r²SCAN+rVV10": -0.7, "HSE06-D3(BJ)": -0.77, "rev-vdW-DF2": -0.59, "RPBE": -0.06, "ωB97M-V": -0.61}, {"member": "acac", "note": "F* + Hacac → acac* + HF. acac is acetylacetonate. Its starting surface lies 0.2 eV above its lowest form. Its own record lists a doubt.", "r²SCAN+rVV10": -2.16, "HSE06-D3(BJ)": -2.05, "rev-vdW-DF2": -1.98, "RPBE": -1.27, "ωB97M-V": -2.17}, {"member": "hfac", "note": "F* + Hhfac → hfac* + HF. hfac is hexafluoroacetylacetonate. Its starting surface lies 0.2 eV above its lowest form. Its own record lists a doubt.", "r²SCAN+rVV10": -1.78, "HSE06-D3(BJ)": -1.59, "rev-vdW-DF2": -1.57, "RPBE": -0.76, "ωB97M-V": -1.7}], "agreement": {"margin": 0.03, "all methods but RPBE": {"on_each_member's_sign": {"agree": 6, "disagree": 0}, "on_each_pair's_order": {"agree": 13, "disagree": 0, "too_close_to_tell": 2}}, "all methods": {"on_each_member's_sign": {"agree": 4, "disagree": 2}, "on_each_pair's_order": {"agree": 12, "disagree": 1, "too_close_to_tell": 2}}, "HSE06-D3(BJ) against r²SCAN+rVV10": {"on_each_member's_sign": {"agree": 6, "disagree": 0}, "on_each_pair's_order": {"agree": 13, "disagree": 0, "too_close_to_tell": 2}, "mean_difference": 0.0733, "mean_absolute_difference_as_percent_of_the_mean_size": 7.3, "mean_absolute_difference_in_changes_between_members_as_percent_of_their_mean_size": 12.9}, "rev-vdW-DF2 against r²SCAN+rVV10": {"on_each_member's_sign": {"agree": 6, "disagree": 0}, "on_each_pair's_order": {"agree": 14, "disagree": 0, "too_close_to_tell": 1}, "mean_difference": 0.17, "mean_absolute_difference_as_percent_of_the_mean_size": 12.8, "mean_absolute_difference_in_changes_between_members_as_percent_of_their_mean_size": 5.7}, "ωB97M-V against r²SCAN+rVV10": {"on_each_member's_sign": {"agree": 6, "disagree": 0}, "on_each_pair's_order": {"agree": 14, "disagree": 0, "too_close_to_tell": 1}, "mean_difference": 0.0717, "mean_absolute_difference_as_percent_of_the_mean_size": 5.6, "mean_absolute_difference_in_changes_between_members_as_percent_of_their_mean_size": 5.8}, "RPBE against r²SCAN+rVV10": {"on_each_member's_sign": {"agree": 4, "disagree": 2}, "on_each_pair's_order": {"agree": 13, "disagree": 1, "too_close_to_tell": 1}, "mean_difference": 0.805, "mean_absolute_difference_as_percent_of_the_mean_size": 60.6, "mean_absolute_difference_in_changes_between_members_as_percent_of_their_mean_size": 21.9}}}, {"quantity": "the reaction energy, in eV", "methods_and_checks": ["A model of a step in thermal atomic layer etching. Materials and reagents are varied systematically, so this pair needn't be a known or workable etch. A star marks what is bound to the surface. Each gas is the one written molecule, though some would condense or form dimers, as those of Al and Ga do strongly. Plane-wave PAW DFT on slabs in the DFT code, with no zero-point terms. A learned potential proposed the structures, r²SCAN+rVV10 converged them, and any other method is a single point on those. This sort missed our check against the temperatures at which chlorosilanes begin to exchange Cl for F on fluoride powders, which tests only an order. Over 14 cases, the path's highest point over the free reagent in r²SCAN+rVV10 put 16 of 22 like pairs (73%) in the measured order, where the mark was 75% and chance gives 50%. No other reagent or sort of surface was tested. Si(CH₃)₄, which doesn't react, lay above SiCl₄ on 5 of the 5 fluorides that have both values, where the mark was 5 of 6. No single step's measured barrier was found. RPBE has no dispersion term, so can put a state that dispersion binds, as it does a large adsorbed molecule, far too high. The methods' agreement is therefore also counted without it. A search with twice the effort and another seed led DFT to a highest saddle or a product over 0.1 eV lower in 8 of 28 repeated cases (by up to 1.19 eV), and to another sort of outcome in 3. On bare oxides alone, it found a lower one in 4 of 7. "], "members": [{"member": "Br", "note": "F* + HBr → Br* + HF. The surfaces before and after are each in the lowest form that was found with the ligand on that atom, and not the path's own. In that form, 1 of the surface's own O has changed site. That state's energy includes this, on which the methods can differ much. Any moves count from a rebuilt surface, 0.21 eV below the prepared one in r²SCAN+rVV10, in which the Al atom has 4 F and 2 O as neighbours. An O and an F have also traded sites about 5 Å from that atom, which gives 0.05 eV of that gain. Its own record lists a doubt.", "r²SCAN+rVV10": 0.27, "rev-vdW-DF2": 0.33, "RPBE": 0.45, "HSE06-D3(BJ)": 0.11, "ωB97M-V": 0.25}, {"member": "Cl", "note": "F* + HCl → Cl* + HF. The surfaces before and after are each in the lowest form that was found with the ligand on that atom, and not the path's own. In that form, 1 of the surface's own O has changed site. That state's energy includes this, on which the methods can differ much. Any moves count from a rebuilt surface, 0.21 eV below the prepared one in r²SCAN+rVV10, in which the Al atom has 4 F and 2 O as neighbours. An O and an F have also traded sites about 5 Å from that atom, which gives 0.05 eV of that gain. Its own record lists a doubt.", "r²SCAN+rVV10": 0.29, "rev-vdW-DF2": 0.33, "RPBE": 0.4, "HSE06-D3(BJ)": 0.18, "ωB97M-V": 0.28}, {"member": "HCOO", "note": "F* + HCOOH → HCOO* + HF. The surfaces before and after are each in the lowest form that was found with the ligand on that atom, and not the path's own. In that form, 1 of the surface's own O has changed site. That state's energy includes this, on which the methods can differ much. Any moves count from a rebuilt surface, 0.21 eV below the prepared one in r²SCAN+rVV10, in which the Al atom has 4 F and 2 O as neighbours. An O and an F have also traded sites about 5 Å from that atom, which gives 0.05 eV of that gain. Its own record lists a doubt.", "r²SCAN+rVV10": -0.73, "rev-vdW-DF2": -0.67, "RPBE": -0.41, "HSE06-D3(BJ)": -0.69, "ωB97M-V": -0.74}, {"member": "I", "note": "F* + HI → I* + HF. The surfaces before and after are each in the lowest form that was found with the ligand on that atom, and not the path's own. In that form, 1 of the surface's own O has changed site. That state's energy includes this, on which the methods can differ much. Any moves count from a rebuilt surface, 0.21 eV below the prepared one in r²SCAN+rVV10, in which the Al atom has 4 F and 2 O as neighbours. An O and an F have also traded sites about 5 Å from that atom, which gives 0.05 eV of that gain. Its own record lists a doubt.", "r²SCAN+rVV10": 0.37, "rev-vdW-DF2": 0.43, "RPBE": 0.61, "HSE06-D3(BJ)": 0.11, "ωB97M-V": 0.34}, {"member": "acac", "note": "F* + Hacac → acac* + HF. acac is acetylacetonate. The surfaces before and after are each in the lowest form that was found with the ligand on that atom, and not the path's own. In that form, 1 of the surface's own O has changed site. That state's energy includes this, on which the methods can differ much. Any moves count from a rebuilt surface, 0.21 eV below the prepared one in r²SCAN+rVV10, in which the Al atom has 4 F and 2 O as neighbours. An O and an F have also traded sites about 5 Å from that atom, which gives 0.05 eV of that gain. Its own record lists a doubt.", "r²SCAN+rVV10": -0.95, "rev-vdW-DF2": -0.8, "RPBE": -0.08, "HSE06-D3(BJ)": -1.03, "ωB97M-V": -1.0}, {"member": "hfac", "note": "F* + Hhfac → hfac* + HF. hfac is hexafluoroacetylacetonate. The surfaces before and after are each in the lowest form that was found with the ligand on that atom, and not the path's own. In that form, 1 of the surface's own O has changed site. That state's energy includes this, on which the methods can differ much. Any moves count from a rebuilt surface, 0.21 eV below the prepared one in r²SCAN+rVV10, in which the Al atom has 4 F and 2 O as neighbours. An O and an F have also traded sites about 5 Å from that atom, which gives 0.05 eV of that gain. Its own record lists a doubt.", "r²SCAN+rVV10": -0.29, "rev-vdW-DF2": -0.15, "RPBE": 0.76, "HSE06-D3(BJ)": -0.19, "ωB97M-V": -0.33}], "agreement": {"margin": 0.03, "all methods but RPBE": {"on_each_member's_sign": {"agree": 6, "disagree": 0}, "on_each_pair's_order": {"agree": 12, "disagree": 1, "too_close_to_tell": 2}}, "all methods": {"on_each_member's_sign": {"agree": 5, "disagree": 1}, "on_each_pair's_order": {"agree": 8, "disagree": 6, "too_close_to_tell": 1}}, "rev-vdW-DF2 against r²SCAN+rVV10": {"on_each_member's_sign": {"agree": 6, "disagree": 0}, "on_each_pair's_order": {"agree": 14, "disagree": 0, "too_close_to_tell": 1}, "mean_difference": 0.085, "mean_absolute_difference_as_percent_of_the_mean_size": 17.6, "mean_absolute_difference_in_changes_between_members_as_percent_of_their_mean_size": 7.7}, "HSE06-D3(BJ) against r²SCAN+rVV10": {"on_each_member's_sign": {"agree": 6, "disagree": 0}, "on_each_pair's_order": {"agree": 12, "disagree": 1, "too_close_to_tell": 2}, "mean_difference": -0.0783, "mean_absolute_difference_as_percent_of_the_mean_size": 25.9, "mean_absolute_difference_in_changes_between_members_as_percent_of_their_mean_size": 23.8}, "ωB97M-V against r²SCAN+rVV10": {"on_each_member's_sign": {"agree": 6, "disagree": 0}, "on_each_pair's_order": {"agree": 14, "disagree": 0, "too_close_to_tell": 1}, "mean_difference": -0.0267, "mean_absolute_difference_as_percent_of_the_mean_size": 5.5, "mean_absolute_difference_in_changes_between_members_as_percent_of_their_mean_size": 2.9}, "RPBE against r²SCAN+rVV10": {"on_each_member's_sign": {"agree": 5, "disagree": 1}, "on_each_pair's_order": {"agree": 10, "disagree": 4, "too_close_to_tell": 1}, "mean_difference": 0.462, "mean_absolute_difference_as_percent_of_the_mean_size": 95.5, "mean_absolute_difference_in_changes_between_members_as_percent_of_their_mean_size": 67.0}}}]}